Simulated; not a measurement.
{"formula": "CsPuO2(CO3)", "space_group": "P6_3/mmc", "property": "refractive index and optical absorption", "method": {"name": "r²SCAN by independent particles, moved to HSE06's gap, without excitons, local fields, phonons or spin–orbit coupling", "program": "dft", "known_error": "We have no test on magnets, and in our tests on 54 other crystals with direct gaps over 1.2 eV, it missed the refractive index measured below the gap by 3% on average."}, "notes": ["Spin–orbit coupling, which is left out, splits a partly filled f shell, and may change the gap and this spectrum markedly.", "The onsets share the error of HSE06's gap. We have no test on such magnets, and in our tests on four magnetic dioxides of actinides HSE06 missed the measured gap by 0.3 eV on average.", "The remaining notes are on the crystal's structure and ground state.", "A partly filled 5f shell has several states in r²SCAN, and a calculation can end in one that is up to 0.1 eV per atom above the lowest, with another gap and another ranking of the magnetic orders.", "r²SCAN puts the filled 5f levels of plutonium too high and the empty ones too low, so the real gap may be much wider than r²SCAN's, as it was by 1.5 to 2 eV in our tests of three dioxides.", "With spin–orbit coupling a gap in r²SCAN is usually too narrow, so it needn't be nearer the real one than the gap without.", "r²SCAN can choose the wrong magnetic order, or give one to a crystal that really has none."], "caution": "Some of these results are doubtful; see the notes after them.", "structure": {"cell": {"a": 5.115, "c": 11.994}, "sites": [["Cs", "2a", 0, 0, 0], ["Pu", "2c", "1/3", "2/3", 0.25], ["C", "2d", "1/3", "2/3", 0.75], ["O", "4f", "1/3", "2/3", 0.0997], ["O", "6h", 0.8116, 0.6232, 0.25]], "relaxed_in": "r²SCAN", "starting_structure": "a calculated one, made by putting other elements into a structure from the Materials Project or the Crystallography Open Database and relaxing it with the learned potential PET-OMat"}, "values": {"refractive_index_at_long_wavelengths": 1.68, "electronic_permittivity": 2.82, "refractive_index_at_589_nm": 1.7, "refractive_index_at_589_nm_by_polarisation": {"across c": 1.64, "along c": 1.8}, "birefringence_at_long_wavelengths": 0.149, "birefringence_at_589_nm": 0.155, "abbe_number": 65, "onset_of_direct_absorption_at_1_per_μm_eV": 5.58, "onset_above_band_gap_eV": 1.05, "onset_of_direct_absorption_at_10_per_μm_eV": 7.07, "direct_absorption_at_589_nm_per_μm": 0, "efficiency_of_an_ideal_solar_cell_0.5_μm_thick_by_direct_absorption_percent": 0.0}, "ground_state": {"method": "r²SCAN", "program": "dft", "energy_above_hull_meV_per_atom": 0, "magnetic_order": "antiferromagnetic"}, "notes_on_the_results": {"notes": ["Every transition is moved up by 2.44 eV, which makes the least direct gap 4.62 eV, as in HSE06. The band gap in HSE06 is 4.53 eV, and without phonons nothing is absorbed between the two.", "The transition across r²SCAN's least direct gap is forbidden or nearly so: its Kane energy 2|p|²/m is under 0.01 eV. No transition at that point up to 3.0 eV higher has a mean Kane energy of 1 eV.", "Direct absorption that is under 1 per μm, but can still matter in a thick piece, begins at the least direct gap of 4.62 eV.", "Some polarisation reaches 1 per μm at 4.97 eV, and each has done so by 6.14 eV. But they don't all reach it at once until 7.19 eV. By axis, it is first reached at 5.57 eV across c and 6.13 eV along c.", "Up to 12 eV, the mean ε₂, smoothed by 0.1 eV, has 5 peaks, of which the lowest in energy and the most prominent are 1.2 at 7.3 eV, 1.3 at 7.8 eV, 2.8 at 8.5 eV and 4.1 at 10.8 eV.", "The shift exceeds the gap that it corrects, so the strength of the absorption near the edge is uncertain. Where that absorption is strong, the index is uncertain too, even at long wavelengths. In a magnet one shift for all transitions is crude, and those within an ion's own shell, which colour many such crystals, are missing. Local fields, which are strong in a molecule or a molecular ion, would lower the index most along its bonds, and can halve the birefringence, though they hardly changed a carbonate's. With Pu, spin–orbit coupling could lower the edge by anything from almost nothing to about 1.2 eV, and no value from this spectrum is corrected for that. If p, d or f levels of Pu form a band edge, spin–orbit coupling mixes them, which can brighten a weak or forbidden transition, though not one that parity forbids, and can shrink the spread between polarisations. r²SCAN misplaces the f levels of Pu, so the transitions from or to them are unreliable.", "The order of its spins splits polarisations that the given structure makes alike, so the spread of the onsets is unsure, and the birefringence may owe something to that order.", "The remaining notes are on the crystal's structure and ground state.", "The ground state's moments on plutonium are the spins alone, without the orbital moments that spin–orbit coupling brings. The real moments on plutonium, and their order, may be quite different, or they may vanish."]}, "run_times": {"this_property": ["HSE06 single point with band energies, 2 runs (32 atoms, 16 k-points, bands at 4 k-points, spin-polarised): 6.0 to 6.7 min each on 32 vCPUs (Intel Xeon).", "PBEsol+U single point, 2 runs (32 atoms, 6 k-points, spin-polarised): 19 to 21 s each on 4 vCPUs (Intel Xeon).", "PBEsol+U search for the lowest filling of the orbitals (32 atoms, 6 k-points, spin-polarised, light settings): 75 s on 4 vCPUs (Intel Xeon).", "r²SCAN single point with independent-particle optics, 2 runs (32 atoms, 128 k-points, spin-polarised): 48 s (1 k-point for the optics, 96 empty bands) and 74 min (157 empty bands, k·p interpolation between the k-points) on 16 vCPUs.", "Together these used 27 vCPU-hours."]}}